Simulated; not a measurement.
{"formula": "Ca0.7Sr0.3Ni4O8", "space_group": "R-3m", "property": "random alloy", "of": {"alloy": "Ca1-xSrxNi4O8", "x": 0.3}, "method": {"name": "r²SCAN+U (U = 2.4 eV on Ni) on a special quasirandom cell of 130 atoms, at 0 K and without the entropy of mixing; the gap is HSE06's without spin–orbit coupling, from that cell's highest filled level to its lowest empty one", "program": "The DFT code, and icet 4.0 for the arrangement", "known_error": "We have no test on such alloys, and in our tests on seven alloys with a gap and no moments, whose interaction parameters were between 0 and 0.25 eV, those lay 0.03 eV from measured or fitted values on average, usually above."}, "notes": ["In our tests two codes' mixing energies differed by up to 1.3 meV per atom, which here would be 0.08 eV in the interaction parameter.", "r²SCAN+U can choose the wrong magnetic order for an end member, or give one to a crystal that really has none.", "The cell holds only 3 Sr atoms, so it is a rough stand-in for a random alloy.", "The distances are means over each shared site's 6 nearest atoms.", "Our list of phases has no other structure of this formula, so none was compared."], "structure": {"cell": {"a": 5.663, "c": 17.117}, "sites": [[{"Ca": 0.7, "Sr": 0.3}, "3a", 0, 0, 0], ["Ni", "3b", 0, 0, 0.5], ["Ni", "9d", 0.5, 0, 0.5], ["O", "6c", 0, 0, 0.2221], ["O", "18h", 0.1559, 0.8441, 0.1086]], "relaxed_in": "r²SCAN+U", "starting_structure": "one between the relaxed CaNi4O8 and SrNi4O8, both begun in the structure of CaNi4O8, which is a calculated one from the Materials Project"}, "values": {"band_gap_eV": null, "mixing_energy_meV_per_atom": 3.2, "interaction_parameter_eV_per_shared_site": 0.197, "formation_energy_eV_per_atom": -1.26, "net_spin_moment_μB_per_atom": 0.0, "mean_sizes_of_spin_moments_in_atomic_spheres_μB": {"Ni": 0.43}, "density_g_per_cm3": 4.37, "volume_Å3_per_atom": 12.19, "volume_above_vegards_law_percent": 0.1, "mean_nearest_neighbour_distances_Å": {"Ca–O": 2.38, "Sr–O": 2.47}}, "ground_state": {"method": "r²SCAN+U", "program": "dft", "energy_above_hull_meV_per_atom": 23}, "notes_on_the_results": {"notes": ["Its gap in HSE06 has no value. For this cell, the quick way to the hybrid's levels needs more memory than its run had here, and the other way might outlast the hours that it's given.", "Among measured and predicted phases the hull is of NiO (Fm-3m), CaO2 (C2/c), O and SrNiO3 (Pnma), and lies 20 meV per atom below the end members in this structure, from which the mixing energy is taken.", "The cell's spins were started in the antiferromagnetic order that was found for CaNi4O8. No other start was tried, so a lower state may exist, and a real alloy's spins may be disordered. The mixing energy is taken from each end member's own lowest state, which for SrNi4O8 is antiferromagnetic.", "The structure is the supercell's average, in CaNi4O8's symmetry, and the atoms lie up to 0.11 Å from its sites. A learned potential took the relaxation's first steps, and DFT finished it.", "The formation energy is relative to fcc Ca, fcc Sr (ferromagnetic in r²SCAN+U, unlike the real metal; the moments lower it by about 8 meV per atom), Ni's fitted energy and O₂'s fitted energy."]}, "run_times": {"this_property": ["r²SCAN+U single point, 26 runs: from 6 s (13 atoms, 5×5×5 k-mesh, light settings) to 2.2 min (13 atoms, 4×4×4 k-mesh, spin-polarised) on 4 vCPUs (Intel Xeon), summing to 18 min.", "r²SCAN+U single point, 8 runs (spin-polarised): from 17 s (13 atoms, 400 k-points) to 3.9 min (26 atoms, 200 k-points) on 16 vCPUs (Intel Xeon), summing to 8.5 min.", "r²SCAN+U single point (130 atoms, 36 k-points, spin-polarised): 31 min on 32 vCPUs (Intel Xeon).", "r²SCAN+U search for the lowest filling of the orbitals, 4 runs (13 atoms, 16 k-points, spin-polarised, light settings): 15 to 21 s each on 4 vCPUs (Intel Xeon), summing to 71 s.", "r²SCAN+U relaxation, 2 runs (13 atoms, spin-polarised, 5 steps): 30 s (100 k-points) and 37 s (5×5×5 k-mesh) on 16 vCPUs (Intel Xeon).", "r²SCAN+U relaxation (130 atoms, 18 k-points, spin-polarised, 5 steps): 73 min on 32 vCPUs (AMD EPYC).", "r²SCAN+U single point with band energies, 6 runs (26 atoms, 200 k-points, spin-polarised): from 72 s (bands at 20 k-points) to 5.1 min (bands at 148 k-points) on 16 vCPUs (Intel Xeon), summing to 17 min.", "r²SCAN+U single point with band energies, 2 runs (130 atoms, 36 k-points, spin-polarised): 65 min (bands at 21 k-points) and 2.0 h (bands at 70 k-points) on 32 vCPUs (Intel Xeon).", "The learned potential PET-OMat, first guess at the structure, which DFT may not use (13 atoms): 9 s on 4 vCPUs (AMD EPYC).", "The learned potential PET-OMat, relaxations of the shaken end members, with the choice of their supercell (130 atoms): 85 s on 4 vCPUs (AMD EPYC).", "icet and the learned potential PET-OMat, search for a special quasirandom structure, and its relaxation to start DFT from (130 atoms): 48 s on 4 vCPUs (AMD EPYC).", "The DFT code, check of an input that wasn't run, unfinished: 38 s on 32 vCPUs (Intel Xeon).", "Together these used 164 vCPU-hours.", "Its runs, timed or not, include those on its pure end members."]}}